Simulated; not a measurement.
{"formula": "LiVO(PO4)", "space_group": "Pnma", "property": "dielectric response", "method": {"name": "r²SCAN+U (U = 1 eV on V) finite displacements for the vibrations and the Born charges, by forces and Berry phases, and HSE06 perturbation theory for the electronic permittivity, at 0 K, in its magnetic order", "program": "dft", "known_error": "In our tests of this method on magnetic insulators in which HSE06 gave a value, most of them with a U, the electronic permittivity was typically 5% from the measured one (12 crystals, whose mean errors reached 10%), and the static one typically 7% (15, many measured at room temperature, whose mean errors reached 21%)."}, "notes": ["Perturbation theory here doesn't take r²SCAN with spin, so the electronic permittivity is HSE06's, on the same structure.", "The indices and the reflectance, at normal incidence, hold well below the gap and above the vibrations, and the polarisability is by Clausius and Mossotti's relation. A single permittivity is a mean over directions, and the single index and the reflectance follow from the mean electronic permittivity. The principal indices are listed lowest first, and the birefringence is their spread.", "Tensors have x along a and y in the plane of a and b, and a Born tensor is that of the atom at its site's listed position, with a row for each direction of the field. An element's sites are numbered in the structure's order.", "The listed frequencies are harmonic, at Γ and transverse, with each degenerate set given once. Stability away from Γ wasn't calculated.", "The remaining notes are on the crystal's structure and ground state.", "r²SCAN+U can choose the wrong magnetic order, or give one to a crystal that really has none.", "A U can give moments to a compound with one d electron that really has none, as it does the metal SrVO₃, and VO₂, whose ions really pair."], "values": {"static_permittivity": 9.51, "electronic_permittivity": 3.39, "ionic_permittivity": 6.12, "refractive_index": 1.84, "principal_refractive_indices": [1.76, 1.84, 1.92], "birefringence": 0.16, "reflectance_below_the_gap": 0.088, "electronic_polarisability_Å3_per_formula_unit": 8.87, "static_permittivity_tensor": [[11.7, 0, 0], [0, 9.78, 0], [0, 0, 7.01]], "electronic_permittivity_tensor": [[3.69, 0, 0], [0, 3.38, 0], [0, 0, 3.1]], "born_charges_e": [{"site": "Li", "mean": 1.22, "tensor": [[1.3, -0.22, -0.2], [0.03, 1.07, 0.12], [0.22, 0.13, 1.28]]}, {"site": "V", "mean": 4.32, "tensor": [[5.37, 0, -0.45], [0, 4.21, 0], [-0.48, 0, 3.36]]}, {"site": "P", "mean": 4.32, "tensor": [[4.07, 0, 0.26], [0, 4.77, 0], [-0.04, 0, 4.12]]}, {"site": "O1", "mean": -1.96, "tensor": [[-2.47, 0, 1.47], [0, -1.09, 0], [1.13, 0, -2.31]]}, {"site": "O2", "mean": -1.92, "tensor": [[-2.1, 0, 0.96], [0, -1.19, 0], [0.74, 0, -2.46]]}, {"site": "O3", "mean": -1.91, "tensor": [[-3.88, 0, -0.37], [0, -0.95, 0], [0.2, 0, -0.89]]}, {"site": "O4", "mean": -2.04, "tensor": [[-1.15, 0.14, 0.03], [0.23, -3.42, -0.69], [-0.09, -0.64, -1.55]]}], "infrared_active_frequencies_cm-1": [151, 177, 191, 212, 219, 223, 228, 232, 255, 272, 272, 295, 300, 311, 332, 336, 349, 359, 398, 414, 419, 430, 433, 455, 463, 505, 565, 610, 619, 628, 629, 826, 931, 977, 986, 991, 1030, 1050, 1148, 1151], "permittivity_that_each_adds": [0.03, 0.04, 0.02, 0.01, 0.16, 0.74, 0.09, 0.02, 0.23, 0.0, 0.03, 0.3, 0.03, 0.09, 0.41, 0.41, 0.37, 0.22, 0.11, 0.07, 0.77, 0.02, 0.63, 0.0, 0.08, 0.01, 0.0, 0.01, 0.0, 0.0, 0.02, 0.45, 0.0, 0.07, 0.16, 0.36, 0.02, 0.07, 0.06, 0.02], "other_optical_frequencies_cm-1": [103, 103, 131, 144, 150, 171, 180, 185, 189, 202, 207, 218, 241, 249, 255, 256, 261, 261, 271, 298, 305, 321, 330, 331, 359, 363, 393, 397, 410, 412, 419, 430, 435, 455, 468, 554, 559, 563, 603, 624, 628, 652, 825, 921, 980, 991, 991, 1002, 1006, 1023, 1058, 1067, 1111], "highest_polar_longitudinal_frequency_cm-1": 1213}, "structure": {"cell": {"a": 7.374, "b": 6.297, "c": 7.215}, "sites": [["Li", "4a", 0, 0, 0], ["V", "4c", 0.1716, 0.25, 0.2792], ["P", "4c", 0.3744, 0.25, 0.8742], ["O", "4c", 0.0467, 0.25, 0.5097], ["O", "4c", 0.2035, 0.25, -0.0012], ["O", "4c", 0.3864, 0.25, 0.3413], ["O", "8d", 0.1286, 0.5555, 0.245]], "relaxed_in": "r²SCAN+U (U = 1 eV on V)", "starting_structure": "a calculated one from the Materials Project"}, "ground_state": {"method": "r²SCAN+U", "program": "dft", "energy_above_hull_meV_per_atom": 0, "magnetic_order": "antiferromagnetic"}, "notes_on_the_results": {"notes": ["Of the 6.12 that the ions add to the mean permittivity, 0.77 comes from the vibration at 419 cm⁻¹ (kinetic energy 45% Li, 27% V and 26% O), 0.74 from that at 223 cm⁻¹ (67% O, 18% V and 10% Li) and 0.63 from that at 433 cm⁻¹ (62% O, 26% V and 11% Li). The lowest vibration that adds 0.1 or more is at 219 cm⁻¹ (60% Li and 34% O), and adds 0.16. The polar vibrations' mean frequency, weighted by what each adds and taken over inverse squares, is 341 cm⁻¹. That leaves out those under 219 cm⁻¹, which together add only 0.10.", "The lowest optical vibration's kinetic energy is 94% O, and the highest one's 66% O and 33% P.", "The structure's symmetry forbids piezoelectricity.", "For comparison, the crystal was relaxed again and calculated wholly in PBEsol, with a U of 2.4 eV on V. Its volume there is the same. Its gap on the k-mesh is then 1.70 eV. That gives a mean electronic permittivity of 3.94 and a static one of 10.6, with the lowest vibration at 92 cm⁻¹. That relaxation, and any run in PBEsol with phonons or Berry phases, count in this record's times, but not in its values."]}, "run_times": {"this_property": ["r²SCAN+U finite-difference Γ-point phonons with their ground state (32 atoms, 48 k-points, spin-polarised): 15 min on 16 vCPUs (AMD EPYC).", "r²SCAN+U single point with Berry-phase polarisation, 30 runs (32 atoms, 80 k-points, spin-polarised): 26 to 46 s each on 16 vCPUs (AMD EPYC), summing to 18 min.", "HSE06 single point (32 atoms, 3×3×3 k-mesh, spin-polarised): 4.3 min on 16 vCPUs (AMD EPYC).", "HSE06 DFPT permittivity and Born charges with their ground state (32 atoms, 3×3×3 k-mesh, further k-points of its own for the field's response, spin-polarised): 9.4 min on 32 vCPUs (AMD EPYC).", "PBEsol+U single point, 2 runs (32 atoms, 36 k-points, spin-polarised): 27 to 30 s each on 4 vCPUs (AMD EPYC).", "PBEsol+U single point (32 atoms, 120 k-points, spin-polarised): 28 s on 16 vCPUs (AMD EPYC).", "PBEsol+U search for the lowest filling of the orbitals (32 atoms, 8 k-points, spin-polarised, light settings): 31 s on 4 vCPUs (AMD EPYC).", "PBEsol+U relaxation (32 atoms, 36 k-points, spin-polarised, 7 steps): 25 s on 16 vCPUs (AMD EPYC).", "PBEsol+U single point with band energies, 3 runs (32 atoms, 120 k-points, spin-polarised): from 31 s (bands at 7 k-points) to 35 s (bands at 55 k-points) on 16 vCPUs (AMD EPYC), summing to 99 s.", "PBEsol+U DFPT Γ-point phonons, permittivity and Born charges with their ground state (32 atoms, 48 k-points, further k-points of its own for the field's response, spin-polarised): 3.9 min on 16 vCPUs (AMD EPYC).", "Together these used 17 vCPU-hours."]}}